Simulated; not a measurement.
{"formula": "La4PdIn", "space_group": "C2/c", "property": "orbital make-up of the electronic states", "method": {"name": "r²SCAN, with Löwdin's projections of the states", "program": "our DFT code", "known_error": "In our tests on 61 crystals, our DFT code and VASP agreed within 0.05 eV on a centre and 1 point on a share nine times in ten, but another choice of orbitals often changes a share by 10 to 60% of itself, and typically moves a centre by 0.1 eV, or by 0.3 for an early metal's d and 0.7 for a metal's p."}, "notes": ["Our DFT code projects the states on free atoms' orbitals, made orthogonal by Löwdin's method, and our own script averages over energy, so counts and shares are approximate.", "A shell's centre is the mean energy of the middle 80% of its filled states, over all its element's atoms, and its marks are the means around their 10% and 90% points. Its count includes its share of the bonds, so a formally empty shell has one too.", "Energies are from the Fermi level, and states are counted down to −12 eV, or −17 for La 5d, In 5s and In 5p. A shell may have gaps between its marks, so its centre is a mean and needn't be a level. Weight in a distant band can pull a mark far out, and the centre too.", "Densities of states are of both spins, and are converged to about 5%, except beside narrow peaks and in dips. Those at the Fermi level are averaged over about 0.1 eV, so beside a steep edge they take in its tail.", "The rest of the states lies in shells that aren't named, such as most elements' outer s, or in no orbital, as between the atoms. Most metals' empty p shells aren't projected on, so their neighbours' counts and shares take in part of that weight.", "The d shell of La is wide enough to take in part of the neighbours' states, so its weight in the filled states and at the Fermi level can be too high.", "The f shell of La is empty in the free atom, so its count is mixed in from other states, and its weight in the filled states and at the Fermi level depends much on the projection.", "These states are calculated without spin–orbit coupling, which would split In 5p."], "caution": "The crystal's structure or ground state is in some doubt; see the notes after the results.", "structure": {"cell": {"a": 8.985, "b": 14.783, "c": 6.137, "beta": 113.65}, "sites": [["La", "8f", 0.1145, 0.1942, 0.0732], ["La", "8f", 0.2201, 0.4243, 0.3525], ["Pd", "4e", 0, 0.9973, 0.25], ["In", "4e", 0, 0.6154, 0.25]], "relaxed_in": "r²SCAN", "starting_structure": "a calculated one from the Alexandria database"}, "values": {"filled_shells": {"La 5d": {"electrons_per_atom": 2.2, "centre_eV": -1.26, "lower_mark_eV": -3.9, "upper_mark_eV": -0.2}, "La 4f": {"electrons_per_atom": 0.1, "centre_eV": -1.14, "lower_mark_eV": -3.6, "upper_mark_eV": -0.1}, "Pd 4d": {"electrons_per_atom": 9.2, "centre_eV": -3.47, "lower_mark_eV": -3.9, "upper_mark_eV": -2.7}, "In 5s": {"electrons_per_atom": 1.2, "centre_eV": -5.35, "lower_mark_eV": -5.7, "upper_mark_eV": -4.2}, "In 5p": {"electrons_per_atom": 2.1, "centre_eV": -1.26, "lower_mark_eV": -2.1, "upper_mark_eV": -0.4}}, "states_at_the_fermi_level_per_eV_per_atom": 0.87, "mean_states_per_eV_per_atom_in_ranges_from_the_fermi_level": {"−1.5 to 0 eV": 0.99, "−0.3 to 0 eV": 1.03, "0 to 0.3 eV": 0.89, "0 to 1.5 eV": 1.35}, "shares_at_the_fermi_level_percent": {"La 5d": 68, "In 5p": 9, "La 4f": 7, "Pd 4d": 3, "In 5s": 1, "the rest": 12}, "states_at_the_fermi_level_per_eV_per_atom_of_its_element": {"La 5d": 0.9, "La 4f": 0.092, "Pd 4d": 0.17, "In 5s": 0.029, "In 5p": 0.47}}, "ground_state": {"method": "r²SCAN", "program": "our DFT code", "energy_above_hull_meV_per_atom": 61, "magnetic_order": "none"}, "notes_on_the_results": {"notes": ["Within 1.5 eV of the Fermi level the density of states, per eV and atom and averaged over about 0.1 eV, is highest (1.80) at +0.85 eV. Within 1.5 eV of the Fermi level it is lowest (0.78) at −0.80 eV.", "The remaining notes are on the crystal's structure and ground state.", "Another structure of this formula, one from Alexandria in space group F-43m, lies 45 meV per atom below the crystal."]}, "run_times": {"this_property": ["Our DFT code, r²SCAN single point with density of states (12 atoms, 7×7×7 k-mesh, 12×12×12 k-mesh for the density of states): 3.0 min on 16 vCPUs (Intel Xeon)."]}}